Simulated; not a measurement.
{"film": "amorphous InGaZnO₄", "defect": "one added H", "method": "Plane-wave PAW DFT in VASP 6.6.1, with the potentials In_d, Ga_d_GW, Zn, O and H, at 450 eV, in a periodic amorphous cell of about 72 metal atoms, made self-consistent at the one k-point (¼, ¼, ¼). Each run begins with a rough one in PBEsol, which in a charged cell gives a BRMIX warning, as it starts from neutral atoms. Every run is a single point at a structure that r²SCAN relaxed in our DFT code, in a cell that a learned potential had quenched. A defect's structure is a minimum from a search about one site. It needn't be the lowest there, nor its charge the stable one. The cell has one defect for about 100 O, and a uniform background cancels any charge. Its O are matched to the perfect film's by the least movement, which also names any vacant site, and a distance from the defect is from the nearest of that site and its H. r²SCAN and LAK are meta-GGAs, and HSE06 is a screened hybrid. A shift is a core electron's binding energy, as XPS sees it, less its element's mean in the perfect cell. An initial-state shift has no hole, and is that of the depth of r²SCAN's 1s level, for the metals too. A shift with the hole comes from the cost in total energy of taking an electron from one atom's O 1s, In 3d, Ga 2p or Zn 2p shell and out of the cell, while the valence electrons relax, without spin, and the atoms and the other core electrons are held. That cost less the 1s level's depth is set against its mean over eight O, or two atoms of that metal, drawn at random from the perfect cell, and the difference is added to the initial-state shift. A defect's cell is aligned with the perfect one on the levels of the half of the atoms that lie furthest from the defect. The atoms described are any hydroxyl's O, the nearest metal to any H on metal and, where electrons are trapped, the nearby metal or pair of metals whose spheres gain most s electrons in r²SCAN. Beside an H, those must also match the metals that hold the electrons in our DFT code. If that leaves no O or no metal, the most changed one is added, which is that within 4 Å whose 1s level the defect moves most, up or down. In, Ga and Zn count as bonded to O within 2.65, 2.35 and 2.5 Å, and to H within 2.45, 2.2 and 2.25, and H to O within 1.3.", "film's_making": "The film is modelled by 8 cubic, periodic and stoichiometric cells of 168 atoms, with no surface and no hydrogen of their own. A learned potential cooled each from a melt, at 10 K/ps from 1,900 to 700 K, at no pressure. r²SCAN relaxed the cells to zero pressure, though a cube keeps a shear stress of about 1 GPa, and aged them: it put a vacancy (neutral, and +2) or a proton at each O, or a hydride beside each metal atom, relaxed, undid that and relaxed again, and kept any form that was over 0.04 eV lower with no O–O or metal–metal bond. A wider search can still find lower ones. A sputtered or ALD film isn't made so, and its structure may differ.", "known_errors": "An initial-state shift can have the wrong sign beside a defect: in our first 450 or so defects, r²SCAN's hole added 0.4 to 1.0 eV at a hydroxyl, and took 0.3 to 1.0 eV from a metal with trapped electrons, 0.2 ± 0.1 from a hydride's metal and 0.1 ± 0.2 from an O beside a vacancy. Beside a charged defect that was alone, with no free carriers, the shifts would be roughly 0.2 eV higher for each positive charge and lower for each negative one, which can be 100% of them, and that isn't added. The few drawn atoms leave the zero of the shifts with a hole unsure by about 0.04 eV, or 8% of a shift of 0.5 eV. In five defects' cells, a cutoff of 600 eV or four k-points moved r²SCAN's shifts by at most 0.01 eV, or 2% of their mean size. Between gases, such shifts were within about 5% of those of PySCF with all electrons, though each metal had only two or three gases. No larger cell was tried, and no second code has repeated a film.", "lab_check": "Against hydroxyls' measured O 1s shifts in eight crystalline hydroxides and oxyhydroxides, r²SCAN's were 14% (0.16 eV) off on average, mostly too small, which passes our bar of 25%. LAK's and HSE06's were 12% off. In amorphous InGaZnO₄, ZnGa₂O₄ and ZnAl₂O₄, seven separations of O 1s from a metal's line, less the same in that metal's own oxide, were 92% (0.23 eV) off in r²SCAN, which misses that bar, though the sources themselves scatter by 0.1 to 0.3 eV. The shifts of metal–metal bonds in GaSe and InSe had the right sign and were 33% too small, but are too few for a test. No shift at a vacancy or a hydride was checked.", "series": "XPS shifts: added H atoms in amorphous InGaZnO₄", "cell": {"name": "cell 6, site 132", "atoms_with_no_defect": "In24 Ga24 Zn24 O96", "side_Å": 12.75, "film's_density_g/cm³": 5.84}, "charge": "+1", "hydrogen_is": "a hydroxyl", "atoms_within_4_Å_of_the_defect_or_described_below,_by_their_numbers_in_this_cell,_xyz_in_Å": "H 168: 0.00 0.00 0.00; O 75: -0.28 -0.93 0.00; O 123: -0.77 1.24 1.56; Zn 51: -1.49 -0.56 1.56; Ga 41: -0.89 -1.52 -1.69; O 151: 2.50 0.20 -0.02; O 111: -0.10 2.01 -1.71; In 2: 1.51 0.79 -2.09; Ga 45: 2.20 -1.38 0.91; O 117: 0.72 -1.14 -2.51; In 17: -0.68 2.82 0.14; O 112: 1.09 -2.00 2.25; O 134: -2.35 -0.60 -2.23; O 118: 1.28 3.07 0.90; O 77: -3.35 0.05 0.81; O 132: 2.28 -2.89 -0.23; O 125: -0.98 -3.32 -1.42; O 80: -2.51 -2.40 1.49; Zn 63: 2.29 -2.30 -2.13; O 99: -1.16 -0.56 3.67; Zn 71: 0.61 -3.87 -0.36", "atoms": [{"line": "O 1s of atom 75", "is": "a hydroxyl's O", "neighbours_(and_how_many_O_each_metal_has)": "Ga at 1.89 Å (4 O), Zn at 2.01 Å (5 O); H at 0.971 Å", "from_the_defect_Å": 0.97, "in_the_perfect_film": "Ga at 1.85 Å (4 O), Zn at 1.95 Å (5 O), Ga at 2.00 Å (5 O)", "moved_from_there_Å": 0.32, "initial-state_shift_in_r²SCAN_eV": 0.68, "of_which_the_change_from_the_perfect_film_eV": 1.21, "shift_with_the_hole_eV": {"r²SCAN": 1.49, "LAK": 1.63, "HSE06": 1.49}}, {"line": "Ga 2p of atom 41", "is": "the most changed metal within 4 Å", "neighbours": "O at 1.81, 1.83, 1.84 and 1.89 Å; nearest metal Zn at 3.09 Å", "from_the_defect_Å": 2.44, "in_the_perfect_film": "O at 1.83, 1.85, 1.85 and 1.85 Å; nearest metal Zn at 2.98 Å", "moved_from_there_Å": 0.15, "initial-state_shift_in_r²SCAN_eV": 0.14, "of_which_the_change_from_the_perfect_film_eV": 0.23, "shift_with_the_hole_eV": {"r²SCAN": 0.24, "LAK": 0.21, "HSE06": 0.24}}], "other_atoms_within_4_Å": {"columns": "the atom (and its neighbours), its distance from the defect in Å, its initial-state shift in r²SCAN, and the change in that from the perfect film, in eV", "rows": ["O 123 (In2Zn) 2.13 -0.95 0.11", "Zn 51 (5 O) 2.23 -0.37 0.08", "O 151 (In2Ga2) 2.50 -0.02 0.07", "O 111 (In2Zn) 2.64 -0.36 0.04", "In 2 (6 O) 2.70 -0.03 0.05", "Ga 45 (4 O, was 5 O) 2.75 0.26 0.16", "O 117 (In2GaZn) 2.85 0.53 0.15", "In 17 (6 O) 2.91 -0.47 0.00", "O 112 (InGa2) 3.20 -0.10 0.19", "O 134 (InGa2) 3.29 0.36 0.07", "O 118 (In2Ga) 3.44 -0.80 -0.01", "O 77 (InGa2Zn) 3.44 0.35 0.04", "O 132 (GaZn3) 3.69 0.78 0.18", "O 125 (In2GaZn) 3.74 0.26 0.14", "O 80 (In2GaZn) 3.78 0.15 0.08", "Zn 63 (4 O) 3.88 0.21 0.07", "O 99 (In3GaZn) 3.89 0.24 0.15", "Zn 71 (4 O) 3.94 0.31 0.12"]}, "initial-state_shifts_in_r²SCAN_of_the_cell's_95_O_other_than_a_hydroxyl's": {"mean_change_from_the_perfect_film_of_the_12_within_4_Å_eV": 0.1, "greatest_eV": {"here": 0.78, "at_the_same_sites_in_the_perfect_film": 0.78}, "number_over_+0.8_eV": {"here": 0, "at_the_same_sites_in_the_perfect_film": 0}}, "rough_addition_to_the_shifts_beside_the_defect_if_it_were_alone,_with_no_background_or_free_carriers,_as_a_point_charge_in_the_film's_calculated_static_permittivity_eV": 0.2, "mean_seconds_for_one_hole_on_16_vCPUs,_with_the_last_two_starting_from_r²SCAN's_orbitals": {"the start in PBEsol": 184, "r²SCAN": 319, "LAK": 336, "HSE06": 1970}, "run_times": ["r²SCAN ground state, with core levels and field gradients, in VASP, 2 runs (168 to 169 atoms): 497 to 563 s each on 16 vCPUs (AMD EPYC, Intel Xeon).", "single points with a core hole in r²SCAN, then LAK, then HSE06, in VASP, 2 runs (169 atoms): 2,535 to 3,086 s each on 16 vCPUs (AMD EPYC, Intel Xeon).", "LAK ground state, with core levels and field gradients, in VASP (169 atoms): 605 s on 16 vCPUs (AMD EPYC).", "HSE06 ground state, with core levels and field gradients, in VASP (169 atoms): 3,835 s on 16 vCPUs (AMD EPYC)."]}